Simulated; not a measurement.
{"material": "amorphous SiO₂/largely crystalline HfO₂ with an oxide layer of 50% W and 50% Zr, at 10.9×10¹⁴ cations/cm²", "family": "thinner and thicker dipole layers between amorphous silica and largely crystalline hafnia", "design": {"dopant": "Zr", "codopant": "W", "share": 50, "cations": 12}, "added_cations_1e14_per_cm2": {"W": 5.44, "Zr": 5.44}, "method": "Learned potentials made this structure. NEP89 quenched the two films, and PET-MAD relaxed them, and then, with every mass set to 25 u, melted the middle of the stack at 5000 K, held it at 3200 K for 4.5 ps, cooled it to 1400 K in 9 ps and then to 100 K, and relaxed it. r²SCAN at 500 eV (PAW, Γ point, dipole correction) then relaxed it for up to 12 steps, towards 0.12 eV/Å. Atoms tagged 0 stayed where the potentials put them, and those tagged 2 moved as one body. The undoped stacks' and crystalline oxides' values were calculated beforehand in the DFT code, with the same PAW files. A threshold shift is the vacuum step of a blank, which is the same stack with a layer of HfO₂, less this stack's. The blank's layer has as many cations as this one. What HSE06 adds to the blank is taken from a blank with eight. No cell was tested for whether bonds still join the silica to the hafnia.", "check_against_measurements": "At this dose the method failed its check. With La, Al and Y, mean shifts from the blank were 0.37 V off, where predicting no shift gives 0.29, though the three came out in the measured order. From the stack with no layer, which wasn't the check's zero, they were 0.20 V off. The measured values were interpolated or scaled from other doses, and the other elements and quantities are unchecked at this one. No measured shift was compared for W. No measured shift was compared for Zr.", "limits": "There is no silicon channel, gate metal or fixed charge, and the layer was put at the interface by hand. The potentials have no explicit long-range electrostatics. PET-MAD's energies favour large dipoles more than r²SCAN's do, so it probably exaggerates differences between layers. The slab's free faces can set its gap. The melt's height is fixed by an assumed volume for each oxide, which the added thickness mostly repeats.", "note": "This is one small glass. Its step scatters from glass to glass by 0.6 to 1.2 V, depending on the layer, so only the mean of many is a prediction. A state's shares are as the DFT code divides it among the atoms, and another division would give other shares.", "zero_of_the_shifts": "The blank only adds HfO₂ to HfO₂, which should shift nothing, yet its vacuum step lies 0.41 ± 0.05 V from that of the stack with no layer, for an unknown cause. So the zero of these shifts is unsure by about that much, and those from the blank were mostly more negative than the measured ones. This layer's mean shift is negative from the blank and positive from the stack with no layer, so the calculation doesn't show which way it moves a threshold.", "threshold_shift_of_all_cells_V": {"mean": -0.16, "standard_error": 0.068, "cells": 128, "mean_from_the_stack_with_no_layer": 0.25}, "r2SCAN": {"vacuum_step_hafnia_less_silica_eV": -1.919, "slab_gap_eV": 2.813, "highest_filled_state_shares": {"O": 0.95, "Si": 0.0, "Hf": 0.02, "W": 0.01, "Zr": 0.02}, "lowest_empty_state_shares": {"O": 0.36, "Si": 0.0, "Hf": 0.05, "W": 0.58, "Zr": 0.01}, "threshold_shift_V": 0.565, "largest_force_left_eV_per_angstrom": 0.072, "dopants": {"W": {"effective_coordination_number": 4.96, "oxygen_bond_angstrom": 1.854, "share_of_its_oxygens_on_Si": 0.21, "share_of_its_oxygens_on_Hf": 0.5}, "Zr": {"effective_coordination_number": 5.27, "oxygen_bond_angstrom": 2.08, "share_of_its_oxygens_on_Si": 0.17, "share_of_its_oxygens_on_Hf": 0.59}}, "Si_O_Si_bridges": 43, "oxygens_on_one_Si": 10, "O_O_bonds": 0}, "structure_from_the_learned_potentials": {"cell_angstrom": [10.5, 10.5, 32.0], "elements": "O O O O Si Si O Si Si Si Si O O Si O O O O Si O O O Si O O O Si Si O Si Si Si Si O O O O Si O O O Si O Si O O O O Si O O O O O O Si Si O Si O O O O O Si O O O O Si O O Hf O O O O O O O O O O O O O O Hf O Hf O Hf O O Hf O O O O O Hf Hf O Hf O O O O O Hf O Hf Hf Hf O Hf O Hf O Hf O O O O O O Hf Hf Hf O Hf O O O Hf Hf Hf O O O O Hf Hf O O W O O O O O O O O O W O W O O O W O O O O O O O Zr W O Zr O O O Zr O O O Zr W Zr O O Zr", "tags": "111001101011111101001001001001000101011101111011100000110100111010100101112111121122211222112212121121212222222112221212121211122212112121121112111111111111111111111111111111111111111111", "positions_angstrom": [[1.165, 4.059, 11.422], [0.712, 10.288, 12.244], [9.616, 2.346, 11.903], [1.158, 9.436, 7.464], [10.282, 9.322, 8.27], [3.349, 7.646, 13.805], [9.451, 10.464, 14.044], [3.871, 9.848, 6.778], [0.072, 3.536, 12.518], [7.702, 5.45, 6.73], [3.668, 0.292, 9.671], [3.752, 6.802, 10.619], [1.054, 6.488, 10.544], [6.138, 6.989, 12.805], [4.753, 6.734, 13.78], [9.16, 4.464, 12.84], [6.388, 6.367, 6.53], [0.889, 8.801, 14.47], [8.786, 3.986, 9.123], [4.925, 8.612, 6.608], [10.264, 4.514, 9.33], [4.45, 1.598, 9.099], [5.206, 7.167, 7.291], [3.894, 2.004, 13.829], [5.641, 7.363, 8.856], [8.546, 9.056, 5.69], [1.027, 7.537, 15.491], [4.771, 2.083, 7.586], [7.656, 3.997, 5.995], [1.108, 4.959, 10.039], [1.164, 9.407, 5.852], [3.706, 4.853, 8.186], [9.131, 0.048, 6.093], [4.882, 4.904, 9.327], [3.899, 6.18, 7.251], [7.957, 3.715, 10.46], [9.299, 10.493, 7.723], [8.235, 3.264, 11.982], [0.558, 7.89, 16.98], [2.936, 4.344, 14.481], [9.624, 7.906, 7.809], [1.201, 10.037, 10.762], [2.212, 8.792, 10.736], [4.99, 9.775, 12.44], [4.509, 10.2, 10.941], [0.422, 7.996, 5.444], [2.16, 0.717, 10.176], [6.122, 6.179, 11.378], [5.187, 6.331, 10.055], [3.931, 3.467, 7.354], [6.352, 2.299, 7.454], [4.395, 0.877, 6.543], [0.125, 0.099, 5.386], [2.744, 9.601, 5.593], [3.764, 9.159, 13.377], [0.529, 10.239, 13.842], [9.46, 7.758, 6.174], [6.049, 8.543, 12.36], [7.792, 2.586, 6.8], [8.871, 6.288, 5.954], [4.947, 5.633, 19.074], [6.886, 2.801, 12.631], [7.376, 6.59, 13.728], [8.246, 1.367, 5.811], [8.332, 0.266, 15.139], [8.867, 2.793, 8.012], [0.702, 3.237, 13.937], [2.251, 5.004, 8.885], [7.91, 5.144, 8.335], [2.321, 7.269, 11.146], [3.472, 9.816, 8.366], [10.448, 9.611, 9.836], [5.512, 2.147, 17.947], [7.698, 6.178, 19.086], [1.486, 9.506, 26.611], [2.24, 6.016, 19.539], [8.61, 0.669, 20.69], [6.966, 3.254, 18.898], [8.692, 7.914, 20.824], [6.729, 6.008, 26.614], [3.141, 5.974, 22.987], [7.664, 1.674, 14.746], [1.801, 7.756, 24.794], [9.544, 9.511, 26.561], [9.54, 6.015, 26.568], [0.9, 0.694, 20.873], [3.396, 0.646, 20.938], [5.581, 0.758, 26.182], [4.331, 4.265, 24.601], [8.173, 6.012, 25.092], [3.264, 2.493, 22.852], [4.696, 0.809, 22.502], [4.331, 0.758, 24.596], [7.057, 4.26, 24.798], [4.73, 7.775, 22.572], [7.056, 0.76, 24.798], [0.858, 7.661, 21.003], [4.287, 6.018, 26.559], [8.532, 5.988, 22.792], [5.807, 2.548, 22.758], [5.585, 4.26, 26.185], [9.9, 0.78, 22.337], [7.055, 7.76, 24.8], [10.272, 3.965, 19.248], [1.804, 0.758, 24.794], [9.583, 0.76, 24.608], [9.543, 2.51, 26.562], [6.73, 9.51, 26.614], [1.802, 4.262, 24.788], [2.919, 9.508, 25.078], [4.288, 9.511, 26.551], [7.155, 9.531, 21.168], [6.945, 4.949, 17.7], [0.338, 0.758, 26.189], [9.582, 4.262, 24.609], [5.581, 7.759, 26.186], [8.434, 9.55, 22.862], [0.339, 4.259, 26.189], [6.15, 0.878, 20.988], [0.336, 7.757, 26.192], [2.477, 9.127, 19.193], [1.485, 6.005, 26.612], [0.475, 9.529, 22.667], [1.486, 2.512, 26.605], [4.146, 3.0, 19.294], [0.552, 2.588, 22.386], [4.708, 4.274, 22.545], [2.922, 6.01, 25.08], [8.171, 9.51, 25.09], [4.288, 2.51, 26.55], [9.914, 4.276, 22.527], [6.73, 2.509, 26.609], [3.218, 9.518, 22.936], [5.78, 9.554, 22.713], [8.173, 2.509, 25.088], [9.843, 7.825, 22.468], [2.92, 2.511, 25.076], [5.704, 6.017, 22.844], [0.622, 4.839, 20.947], [9.584, 7.757, 24.608], [8.506, 2.488, 22.85], [7.217, 2.581, 21.16], [2.024, 9.491, 21.248], [4.33, 7.758, 24.598], [3.201, 4.484, 21.104], [8.876, 0.452, 18.4], [8.832, 3.997, 20.78], [2.538, 2.471, 16.353], [3.01, 5.03, 17.218], [4.704, 8.646, 17.084], [8.209, 4.411, 16.253], [4.011, 0.723, 18.015], [3.271, 7.613, 21.203], [10.012, 9.639, 18.886], [5.918, 6.33, 16.44], [5.866, 2.106, 14.213], [5.578, 3.885, 14.483], [3.458, 4.726, 18.932], [7.777, 8.845, 18.216], [9.62, 2.07, 18.603], [7.072, 0.766, 18.292], [1.981, 6.15, 21.462], [5.289, 3.907, 17.008], [0.158, 6.294, 14.901], [10.14, 5.617, 18.328], [5.493, 1.603, 15.907], [7.246, 9.578, 15.291], [2.301, 7.055, 12.739], [2.711, 7.266, 15.27], [2.192, 2.31, 20.999], [2.372, 2.567, 14.661], [5.72, 0.491, 13.181], [7.266, 6.082, 21.096], [8.475, 7.081, 16.461], [9.143, 0.37, 16.579], [6.208, 4.328, 21.114], [4.368, 5.158, 15.624], [1.485, 0.858, 14.476], [0.624, 6.104, 22.891], [6.184, 7.711, 21.117], [9.495, 7.547, 18.268], [4.081, 9.536, 18.52], [6.75, 8.238, 16.648], [5.351, 9.404, 19.696], [1.626, 3.257, 19.262], [8.776, 5.7, 14.903]]}, "structure_after_r2SCAN": {"cell_angstrom": [10.5, 10.5, 32.0], "elements": "O O O O Si Si O Si Si Si Si O O Si O O O O Si O O O Si O O O Si Si O Si Si Si Si O O O O Si O O O Si O Si O O O O Si O O O O O O Si Si O Si O O O O O Si O O O O Si O O Hf O O O O O O O O O O O O O O Hf O Hf O Hf O O Hf O O O O O Hf Hf O Hf O O O O O Hf O Hf Hf Hf O Hf O Hf O Hf O O O O O O Hf Hf Hf O Hf O O O Hf Hf Hf O O O O Hf Hf O O W O O O O O O O O O W O W O O O W O O O O O O O Zr W O Zr O O O Zr O O O Zr W Zr O O Zr", "tags": "111001101011111101001001001001000101011101111011100000110100111010100101112111121122211222112212121121212222222112221212121211122212112121121112111111111111111111111111111111111111111111", "positions_angstrom": [[1.197, 4.084, 11.41], [0.764, 10.364, 12.193], [9.658, 2.416, 12.022], [1.158, 9.436, 7.464], [10.282, 9.322, 8.27], [3.47, 7.758, 13.754], [9.592, 10.44, 14.057], [3.871, 9.848, 6.778], [0.112, 3.651, 12.55], [7.702, 5.45, 6.73], [3.677, 0.3, 9.659], [3.778, 6.804, 10.612], [1.082, 6.508, 10.562], [6.257, 7.11, 12.729], [4.881, 6.847, 13.706], [9.209, 4.597, 12.798], [6.388, 6.367, 6.53], [1.204, 8.986, 14.416], [8.786, 3.986, 9.123], [4.925, 8.612, 6.608], [10.257, 4.55, 9.333], [4.45, 1.598, 9.099], [5.206, 7.167, 7.291], [4.027, 2.142, 13.972], [5.641, 7.363, 8.856], [8.546, 9.056, 5.69], [1.234, 7.735, 15.457], [4.771, 2.083, 7.586], [7.656, 3.997, 5.995], [1.111, 4.984, 10.033], [1.164, 9.407, 5.852], [3.706, 4.853, 8.186], [9.131, 0.048, 6.093], [4.887, 4.902, 9.329], [3.899, 6.18, 7.251], [8.0, 3.7, 10.47], [9.299, 10.493, 7.723], [8.292, 3.353, 12.011], [0.771, 8.193, 16.916], [3.089, 4.493, 14.471], [9.624, 7.906, 7.809], [1.227, 10.055, 10.722], [2.244, 8.814, 10.711], [5.096, 9.89, 12.408], [4.544, 10.266, 10.931], [0.422, 7.996, 5.444], [2.167, 0.737, 10.127], [6.188, 6.244, 11.341], [5.208, 6.331, 10.047], [3.931, 3.467, 7.354], [6.352, 2.299, 7.454], [4.395, 0.877, 6.543], [0.125, 0.099, 5.386], [2.744, 9.601, 5.593], [3.89, 9.264, 13.353], [0.671, 10.366, 13.788], [9.46, 7.758, 6.174], [6.16, 8.662, 12.284], [7.792, 2.586, 6.8], [8.871, 6.288, 5.954], [5.217, 5.907, 18.962], [6.89, 2.949, 12.598], [7.51, 6.748, 13.644], [8.246, 1.367, 5.811], [8.483, 0.453, 15.077], [8.867, 2.793, 8.012], [0.779, 3.493, 13.976], [2.251, 5.004, 8.885], [7.91, 5.144, 8.335], [2.36, 7.295, 11.137], [3.472, 9.816, 8.366], [10.458, 9.606, 9.835], [5.737, 2.387, 17.948], [7.943, 6.463, 18.983], [1.833, 9.918, 26.462], [2.555, 6.371, 19.404], [8.911, 1.084, 20.547], [7.188, 3.526, 18.87], [8.984, 8.242, 20.687], [7.075, 6.42, 26.464], [3.489, 6.41, 22.839], [7.857, 1.836, 14.57], [2.147, 8.167, 24.645], [9.89, 9.923, 26.412], [9.887, 6.427, 26.419], [1.185, 1.109, 20.733], [3.677, 1.014, 20.818], [5.928, 1.17, 26.033], [4.677, 4.677, 24.452], [8.519, 6.423, 24.942], [3.601, 2.888, 22.708], [5.01, 1.198, 22.348], [4.677, 1.17, 24.447], [7.403, 4.672, 24.649], [5.027, 8.184, 22.404], [7.402, 1.171, 24.648], [1.147, 8.057, 20.875], [4.633, 6.43, 26.41], [8.865, 6.389, 22.669], [6.127, 2.932, 22.614], [5.931, 4.671, 26.036], [10.207, 1.192, 22.192], [7.401, 8.172, 24.651], [10.567, 4.354, 19.111], [2.15, 1.17, 24.644], [9.93, 1.171, 24.458], [9.889, 2.921, 26.413], [7.076, 9.922, 26.464], [2.148, 4.674, 24.639], [3.265, 9.919, 24.928], [4.634, 9.922, 26.402], [7.436, 9.921, 20.972], [7.1, 5.219, 17.675], [0.685, 1.169, 26.039], [9.929, 4.674, 24.459], [5.927, 8.171, 26.037], [8.746, 9.946, 22.68], [0.685, 4.67, 26.04], [6.426, 1.266, 20.81], [0.683, 8.168, 26.043], [2.605, 9.514, 19.069], [1.832, 6.416, 26.463], [0.779, 9.935, 22.535], [1.832, 2.923, 26.456], [4.376, 3.285, 19.339], [0.885, 3.001, 22.254], [5.037, 4.67, 22.398], [3.268, 6.421, 24.931], [8.517, 9.922, 24.941], [4.635, 2.922, 26.401], [10.224, 4.653, 22.379], [7.076, 2.921, 26.46], [3.545, 9.909, 22.798], [6.104, 9.953, 22.539], [8.52, 2.921, 24.939], [10.151, 8.22, 22.323], [3.266, 2.923, 24.926], [6.038, 6.439, 22.688], [0.88, 5.279, 20.8], [9.93, 8.168, 24.458], [8.838, 2.887, 22.721], [7.516, 2.969, 21.008], [2.296, 9.9, 21.122], [4.677, 8.17, 24.449], [3.471, 4.882, 21.016], [9.166, 0.851, 18.303], [9.14, 4.346, 20.636], [2.469, 2.68, 16.372], [3.211, 5.301, 17.124], [4.83, 8.907, 16.992], [8.367, 4.69, 16.23], [4.162, 1.058, 17.855], [3.553, 8.022, 21.039], [10.221, 9.983, 18.784], [6.099, 6.552, 16.374], [5.978, 2.247, 14.196], [5.726, 4.035, 14.498], [3.703, 5.016, 18.826], [7.928, 9.088, 18.207], [9.937, 2.46, 18.454], [7.359, 1.055, 18.269], [2.285, 6.556, 21.332], [5.437, 4.118, 17.018], [0.322, 6.524, 14.877], [10.381, 5.974, 18.192], [5.806, 1.796, 15.941], [7.359, 9.822, 15.314], [2.4, 7.131, 12.736], [2.899, 7.377, 15.244], [2.529, 2.703, 20.861], [2.436, 2.763, 14.676], [5.802, 0.612, 13.165], [7.562, 6.497, 20.998], [8.658, 7.403, 16.366], [9.326, 0.687, 16.484], [6.525, 4.729, 21.003], [4.556, 5.368, 15.535], [1.56, 1.076, 14.345], [0.976, 6.496, 22.775], [6.459, 8.119, 20.926], [9.689, 7.884, 18.176], [4.212, 9.872, 18.379], [6.896, 8.478, 16.653], [5.474, 9.792, 19.564], [1.936, 3.683, 19.146], [8.925, 5.967, 14.874]]}, "run_times": ["melt and quench of 2 cells with the learned potential PET-MAD, 64 runs (186 atoms): 4,592 to 6,851 s each on 4 vCPUs (AMD EPYC).", "r²SCAN relaxation, 128 runs (186 atoms): 148 to 1,033 s each on 16 vCPUs (AMD EPYC, Intel Xeon).", "HSE06 single point, 4 runs (186 atoms): 611 to 1,264 s each on 16 vCPUs (AMD EPYC, Intel Xeon)."]}